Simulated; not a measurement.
{"formula": "Zr6Pt2P", "space_group": "P-62m", "property": "relaxed structure and formation energy", "method": {"name": "r²SCAN", "program": "dft", "known_error": "On alloys and other crystals with few anions or none in our tests, it missed measured formation enthalpies by 0.05 eV per atom and volumes by 1.5% on average. Its competing phases and elements may have used any of our builds. Put on one zero, their energies agreed within 0.13 meV per atom in nine of ten, but about one magnetic run in fifty ended in another state."}, "notes": ["A learned potential took the relaxation's first steps, and DFT finished it. No distortion of lower symmetry was looked for, except any that an order of spins or orbitals brings, so the crystal may be unstable against one.", "The values with spin–orbit coupling rest on a further run, with no atom moved. All the others leave it out.", "The hull is built from a list of measured and predicted phases of these elements, in the same method. Most of those were relaxed by a learned potential and then loosely by DFT, which in a few left the potential's cell as it was.", "In our tests the cohesive energies of 22 transition metals missed by 0.4 eV per atom on average, and a compound carries its elements' errors in proportion.", "The states at the Fermi level are averaged over about 0.1 eV.", "A label such as Zr1 counts that element's sites, in the structure's order.", "The formation energy is relative to ω-Zr (lower in r²SCAN than its usual form), fcc Pt and black P (measured enthalpies usually start from red P or else from white P, which lies higher).", "Our list of phases has no other structure of this formula, so none was compared."], "structure": {"cell": {"a": 7.36, "c": 3.805}, "sites": [["Zr", "3f", 0.2581, 0, 0], ["Zr", "3g", 0.6023, 0, 0.5], ["Pt", "2c", "1/3", "2/3", 0], ["P", "1b", 0, 0, 0.5]], "relaxed_in": "r²SCAN", "before_relaxation": {"source": "a calculated one from the Alexandria database", "space_group": "P-62m", "cell": {"a": 7.39, "c": 3.808}, "sites": [["Zr", "3f", 0.2575, 0, 0], ["Zr", "3g", 0.6043, 0, 0.5], ["Pt", "2c", "1/3", "2/3", 0], ["P", "1b", 0, 0, 0.5]]}}, "values": {"formation_energy_eV_per_atom": -0.889, "energy_above_hull_meV_per_atom": 74, "cohesive_energy_eV_per_atom": 6.32, "band_gap_eV": 0.0, "states_at_fermi_level_per_eV_per_atom": 0.82, "unenhanced_sommerfeld_coefficient_mJ_per_K2_per_mol_of_atoms": 1.94, "density_g_per_cm3": 9.01, "volume_Å3_per_atom": 19.83, "magnetic_order": "none", "formation_energy_with_spin_orbit_eV_per_atom": -0.893, "band_gap_with_spin_orbit_eV": 0.0, "states_at_fermi_level_with_spin_orbit_per_eV_per_atom": 0.88, "dimensions_of_bonding": 3, "is_polar": false, "nearest_neighbours_Å": {"Zr–P": 2.69, "Zr–Pt": 2.77}, "neighbours": {"Zr1": "2 P at 2.69 Å, 2 Pt at 2.77 Å and 8 Zr (2 at 3.17, 4 at 3.20 and 2 at 3.29 Å)", "Zr2": "1 P at 2.93 Å, 4 Pt at 2.95 Å and 6 Zr (2 at 3.17 and 4 at 3.20 Å)", "Pt": "9 Zr (3 at 2.77 and 6 at 2.95 Å)", "P": "9 Zr (6 at 2.69 and 3 at 2.93 Å) [PZr₉ tricapped trigonal prism]"}, "shortest_distances_of_other_pairs_Å": {"Pt–Pt": 3.8}, "lowest_mixture_of_other_formulas": [{"formula": "Zr3P", "space_group": "P4_2/n", "share_of_atoms": 0.444, "formation_energy_eV_per_atom": -0.944, "structure_is_from": "the Materials Project"}, {"formula": "Zr2Pt", "space_group": "I4/mcm", "share_of_atoms": 0.333, "formation_energy_eV_per_atom": -0.825, "structure_is_by_analogy": true}, {"formula": "ZrPt", "space_group": "Cmcm", "share_of_atoms": 0.222, "formation_energy_eV_per_atom": -1.207, "structure_is_from": "the Materials Project"}], "energy_above_that_mixture_meV_per_atom": 74}, "notes_on_the_results": {"notes": ["No lower state came from starting with parallel or opposed spins."]}, "run_times": {"relaxation_and_ground_state": ["The learned potential PET-MAD, first guess at the structure, which DFT may not use (9 atoms): 14 s on 4 vCPUs (AMD EPYC).", "r²SCAN single point, 14 runs: from 9 s (9 atoms, 225 k-points, light settings) to 30 s (18 atoms, 5×5×5 k-mesh, spin-polarised, light settings) on 4 vCPUs (AMD EPYC), summing to 4.0 min.", "r²SCAN single point, 5 runs (spin-polarised, light settings): from 12 s (18 atoms, 5×5×5 k-mesh) to 33 s (18 atoms, 180 k-points) on 16 vCPUs (AMD EPYC), summing to 2.0 min.", "r²SCAN relaxation (9 atoms, 250 k-points, 5 steps): 18 s on 4 vCPUs (AMD EPYC).", "r²SCAN single point with band energies (9 atoms, 270 k-points, bands at 128 k-points): 12 s on 16 vCPUs (AMD EPYC).", "r²SCAN single point with density of states (9 atoms, 128 k-points, 1,024-point k-mesh for the density of states): 20 s on 4 vCPUs (AMD EPYC).", "r²SCAN+SOC single point with density of states (9 atoms, 128 k-points, 1,024-point k-mesh for the density of states): 23 s on 16 vCPUs (AMD EPYC).", "Together these used 60 vCPU-minutes."]}}